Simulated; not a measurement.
{"formula": "Ba3Ni4Ga4", "space_group": "I-43m", "property": "electric field gradients and quadrupole couplings", "method": {"name": "r²SCAN", "program": "our DFT code", "known_error": "In our tests on 74 crystals, 83 quadrupole couplings of various elements lay typically 10% from the measured ones, and within 25% four times in five, though small ones can be far off."}, "notes": ["The gradients are for atoms at rest. Vzz is the tensor's principal value of largest size. A coupling is the size of eQVzz/h, for the isotope's tabulated quadrupole moment Q (Stone, IAEA, INDC(NDS)-0833, 2021).", "The gradient at Ni is less sure than the known error says. In our repeats of gradients over 0.3 × 10²¹ V/m² that passed our other checks, our DFT code's and VASP's sizes differed by over a quarter at 17 of 48 sites of Ni and 12 of 44 of Ir, against 4% of all others."], "caution": "Some of these results are doubtful; see the notes after them.", "values": {"sites": {"Ba": {"Vzz_1e21_V_per_m2": -20.1, "asymmetry": 0.0, "isotope": "137Ba", "quadrupole_coupling_size_MHz": 115, "highest_NQR_line_MHz": 57.5}, "Ni": {"Vzz_1e21_V_per_m2": -0.99, "asymmetry": 0.0, "isotope": "61Ni", "quadrupole_coupling_size_MHz": 3.86, "highest_NQR_line_MHz": 1.93}, "Ga": {"Vzz_1e21_V_per_m2": -10.6, "asymmetry": 0.0, "Vzz_axis": "along ⟨111⟩ (towards a neighbouring Ni)", "isotope": "69Ga", "quadrupole_coupling_size_MHz": 43.8, "highest_NQR_line_MHz": 21.9}}}, "structure": {"cell": {"a": 7.724}, "sites": [["Ba", "6b", 0, 0.5, 0.5], ["Ni", "8c", 0.1176, 0.1176, 0.1176], ["Ga", "8c", 0.3048, 0.3048, 0.3048]], "relaxed_in": "r²SCAN", "starting_structure": "a calculated one from the Alexandria database"}, "ground_state": {"method": "r²SCAN", "program": "our DFT code", "energy_above_hull_meV_per_atom": 78, "magnetic_order": "none"}, "notes_on_the_results": {"notes": ["Among the atoms of Ga, Vzz lies along 4 different directions.", "By Löwdin's projections, Ga's p orbital along the axis of Vzz holds 0.92 electrons, and the two across it 0.66 each on average. These counts move charge from anions to cations, so they compare only between sites with like neighbours, and to about 0.03 electron. In our tests such counts followed large changes of a gradient, but not always those of about 10%.", "At Ba and Ni, a coarser mesh of k-points may change the gradient by up to a quarter, or by 0.04 × 10²¹ V/m² where it is small."]}, "run_times": {"this_property": ["Our DFT code, r²SCAN single point with electric field gradients, 2 runs (11 atoms): 27 s (8×8×8 k-mesh) and 33 s (10×10×10 k-mesh) on 4 vCPUs (Intel Xeon).", "Our DFT code, r²SCAN single point (11 atoms, 8×8×8 k-mesh): 35 s on 4 vCPUs (Intel Xeon).", "Together these used 6.3 vCPU-minutes."]}}